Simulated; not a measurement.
{"material": "AlN with Zn on 16.7% of the cation sites and Zr on 16.7% of the cation sites, as a (0001) film at +3% biaxial strain", "series": ["AlN with 8 X on cation sites and 8 Zr on cation sites, in a cell of 48 formula units, as a film at +3% strain: the element X changes", "AlN with 8 Zn on cation sites and 8 X on cation sites, in a cell of 48 formula units, as a film at +3% strain: the element X changes", "AlN with n Zn on cation sites and n Zr on cation sites, in a cell of 48 formula units, as a film at +3% strain: the number n changes", "AlN with 8 Zn on cation sites and 8 Zr on cation sites, in a cell of 48 formula units, as a film: the strain changes"], "method": "Plane-wave PAW DFT in our DFT code, with static nuclei, in a neutral periodic cell of 48 formula units, Al32Zn8Zr8N48. Structures were searched with the learned potential PET-MAD, which also proposed the steps, and relaxed on r²SCAN+rVV10's forces at the k-point (¼, ¼, ¼). Values in r²SCAN, PBEsol and LDA are each relaxed again in that functional, on its own lattice, and HSE06's are single points on the r²SCAN+rVV10 structures. Energies, gaps and charges are taken on four k-points that include Γ, after a search for lower electronic states, which also tries spin in the main method, and in the others if the gap is narrow. A gap is between the last filled and the first empty level there, a defect's included. The smooth cutoff is centred at 570 eV, or 510 eV in HSE06. The film is a bulk cell with no surfaces, whose plane is held at this strain from the same composition's stress-free wurtzite phase (positive is tensile). Its height is free. The cations are in one fixed quasi-random arrangement. Coordinations are Hoppe's effective ones, with their weighted bond lengths. The layered structure is the wurtzite's own cell, relaxed with each column's mean buckling held at zero, so it needn't be a minimum. Two cells' levels are lined up by the mean electrostatic potential at their N atoms. There is no vibrational, surface or interface energy.", "known_errors": ["The checks against measurements give mean differences, for r²SCAN+rVV10 unless another method is named. Our marks were set beforehand. A value's is in brackets, and changes between compositions or stresses have to be within 50% of their size, with 80% going the right way.", "The lattice constant a, against AlScN and GaScN films: 0.8% off on 13 values (mark 1%); the changes are 31% off; 9 of 9 go the right way. This met our marks.", "The ratio c/a, against AlScN, AlBN, GaScN and ZnMgO films: 0.9% off on 20 values (mark 1.5%); the changes are 33% off; 12 of 12 go the right way. This met our marks.", "The HSE06 gap, against AlScN, AlBN, AlYN and ZnMgO films: 12% off on 13 values (mark 10%); the changes are 39% off; 7 of 8 go the right way. This missed our marks.", "The dopant's share past which rock salt is lower than wurtzite, against where it first appears in films: 33% off on 4 values (mark 25%). This missed our marks. It's 49% against 35 to 40% in AlScN, 37% against 58% in ZnMgO, and 19% against 30% in AlCrN.", "Other dopants weren't checked, nor the effects of vacancies or strain.", "VASP's r²SCAN+rVV10 differs by 1% on 7 energies (of 339 meV per formula unit on average).", "In undoped crystals, on 33 energies (of 350 meV per formula unit on average), the differences from the RPA are 3% for r²SCAN+rVV10, 5% for r²SCAN, 9% for PBEsol, 6% for LDA and 4% for HSE06.", "A doped cell's stress-free phases are searched twice, the second time harder. So a lower form may remain.", "Another quasi-random arrangement of the dopants changed 36 energies between phases by 5% on average, and 27 meV per formula unit at most."], "energy_over_the_wurtzite_phase_meV_per_formula_unit": {"layered hexagonal (held flat)": {"r²SCAN+rVV10": 149.9, "r²SCAN": 157.8, "PBEsol": 119.9, "LDA": 120.0, "HSE06": 150.3, "methods_agree_on_the_sign": "yes"}}, "lowest_of_these": {"r²SCAN+rVV10": "wurtzite", "r²SCAN": "wurtzite", "PBEsol": "wurtzite", "LDA": "wurtzite", "HSE06": "wurtzite"}, "changes": {"from": "AlN with Zn on 16.7% of the cation sites and Zr on 16.7% of the cation sites, as a (0001) film at 0% biaxial strain", "the layered hexagonal (held flat) phase's energy over the wurtzite phase's, in meV per formula unit": {"r²SCAN+rVV10": -162.4, "r²SCAN": -159.1, "PBEsol": -156.6, "LDA": -162.8, "HSE06": -159.9, "methods_agree_on_the_sign": "yes"}, "the wurtzite phase's gap, in eV": {"r²SCAN+rVV10": -0.12, "r²SCAN": -0.1, "PBEsol": -0.15, "LDA": -0.17, "HSE06": -0.12, "methods_agree_on_the_sign": "yes"}, "the wurtzite phase's last filled and first empty levels, in eV": {"HSE06": [0.03, -0.09]}}, "phases": {"wurtzite": {"search": "PET-MAD relaxed 17 starts, of which 17 kept this phase, and r²SCAN+rVV10 refined 1.", "r²SCAN+rVV10": {"a_A": 3.317, "c_A": 4.909, "c_over_a": 1.48, "mean_u": 0.4013, "least_and_most_buckling_of_a_column_A": [0.27, 0.6], "volume_per_cation_site_A3": 23.39, "by_element": {"Al": {"coordination": 3.9, "bond_A": 1.922, "bader_charge_e": 2.49}, "Zn": {"coordination": 3.9, "bond_A": 2.066, "bader_charge_e": 1.09}, "Zr": {"coordination": 4.1, "bond_A": 2.092, "bader_charge_e": 2.31}, "N": {"coordination": 3.8, "bond_A": 1.963, "bader_charge_e": -2.23}}, "mean_stress_in_the_plane_GPa": 9.2}, "r²SCAN": {"a_A": 3.322, "c_A": 4.925}, "PBEsol": {"a_A": 3.322, "c_A": 4.89}, "LDA": {"a_A": 3.296, "c_A": 4.844}, "gap_eV": {"r²SCAN+rVV10": 2.04, "r²SCAN": 2.08, "PBEsol": 1.68, "LDA": 1.61, "HSE06": 2.86}}, "layered hexagonal (held flat)": {"r²SCAN+rVV10": {"a_A": 3.317, "c_A": 4.471, "c_over_a": 1.348, "mean_u": 0.5, "least_and_most_buckling_of_a_column_A": [0.0, 0.0], "volume_per_cation_site_A3": 21.3, "by_element": {"Al": {"coordination": 3.9, "bond_A": 1.91, "bader_charge_e": 2.52}, "Zn": {"coordination": 3.9, "bond_A": 2.027, "bader_charge_e": 1.12}, "Zr": {"coordination": 4.5, "bond_A": 2.079, "bader_charge_e": 2.3}, "N": {"coordination": 3.9, "bond_A": 1.949, "bader_charge_e": -2.25}}, "mean_stress_in_the_plane_GPa": -8.4}, "r²SCAN": {"a_A": 3.322, "c_A": 4.485}, "PBEsol": {"a_A": 3.322, "c_A": 4.46}, "LDA": {"a_A": 3.296, "c_A": 4.418}, "gap_eV": {"r²SCAN+rVV10": 0.84, "r²SCAN": 0.89, "PBEsol": 0.53, "LDA": 0.44, "HSE06": 1.65}, "last_filled_and_first_empty_levels'_shifts_from_the_wurtzite_phase_eV": {"HSE06": [0.72, -0.48]}}}, "r²SCAN+rVV10_structure_of_the_wurtzite_phase": {"cell_A": [[9.951, 0.0, 0.0], [0.0, 11.491, 0.0], [0.0, 0.0, 9.819]], "fractional_positions": {"Al": "0.9927 0.0092 0.0016; 0.1640 0.2415 0.0042; 0.0014 0.1613 0.2533; 0.9921 0.0064 0.5043; 0.1608 0.2471 0.5048; 0.9979 0.1699 0.7519; 0.1696 0.4076 0.7488; 0.9986 0.6747 0.2584; 0.1630 0.9309 0.2527; 0.9945 0.4965 0.5161; 0.9856 0.6698 0.7468; 0.1634 0.9372 0.7524; 0.3315 0.1662 0.2552; 0.5047 0.4007 0.2508; 0.5052 0.2444 0.5124; 0.3372 0.4916 0.0064; 0.5053 0.7555 0.9913; 0.5020 0.9281 0.2586; 0.5120 0.7559 0.5086; 0.4994 0.9172 0.7506; 0.8316 0.2380 0.9978; 0.6648 0.1580 0.2554; 0.6689 0.9975 0.5011; 0.8319 0.2437 0.5064; 0.6728 0.1584 0.7473; 0.8249 0.4100 0.7504; 0.6584 0.4988 0.9925; 0.8354 0.9259 0.2563; 0.6711 0.5001 0.5110; 0.8294 0.7552 0.5036; 0.6707 0.6689 0.7576; 0.8327 0.9219 0.7530", "Zn": "0.1636 0.4042 0.2531; 0.3393 0.9992 0.0049; 0.3416 0.0089 0.4996; 0.3277 0.1583 0.7449; 0.5037 0.4155 0.7461; 0.3479 0.6620 0.7553; 0.6675 0.9922 0.0023; 0.8285 0.7650 0.9993", "Zr": "0.0004 0.4963 0.9810; 0.1607 0.7632 0.9719; 0.1685 0.7605 0.5096; 0.4985 0.2446 0.9745; 0.3348 0.6701 0.2248; 0.3350 0.4910 0.4909; 0.8356 0.4091 0.2466; 0.6733 0.6718 0.2341", "N": "0.9977 0.0038 0.1971; 0.1615 0.2367 0.1966; 0.9947 0.1676 0.4466; 0.1475 0.4133 0.4597; 0.9966 0.0080 0.6957; 0.1516 0.2525 0.6950; 0.9974 0.1721 0.9464; 0.1809 0.4079 0.9464; 0.9967 0.5168 0.1938; 0.1539 0.7615 0.2028; 0.9925 0.6611 0.4568; 0.1468 0.9246 0.4446; 0.9954 0.4983 0.7151; 0.1520 0.7598 0.7225; 0.9902 0.6675 0.9381; 0.1528 0.9354 0.9450; 0.3332 0.0014 0.2182; 0.5042 0.2421 0.1984; 0.3335 0.1890 0.4473; 0.5215 0.4079 0.4464; 0.3324 0.9850 0.6990; 0.5132 0.2416 0.7052; 0.3195 0.1672 0.9539; 0.4977 0.4259 0.9553; 0.3450 0.4880 0.2082; 0.5050 0.7685 0.1900; 0.3482 0.6742 0.4440; 0.5157 0.9100 0.4479; 0.3217 0.4956 0.6959; 0.5140 0.7506 0.6995; 0.3404 0.6601 0.9814; 0.4989 0.9073 0.9397; 0.6688 0.9995 0.2128; 0.8329 0.2346 0.1947; 0.6693 0.1648 0.4505; 0.8338 0.4150 0.4586; 0.6689 0.9979 0.6939; 0.8330 0.2494 0.6978; 0.6800 0.1627 0.9388; 0.8179 0.4061 0.9526; 0.6586 0.4901 0.1912; 0.8467 0.7624 0.2127; 0.6698 0.6639 0.4490; 0.8355 0.9179 0.4514; 0.6800 0.5081 0.7012; 0.8299 0.7536 0.6966; 0.6606 0.6615 0.9572; 0.8454 0.9256 0.9408"}}, "run_times": ["one phase's search with PET-MAD, and its r²SCAN+rVV10 relaxations in our DFT code, 2 runs (96 atoms): 192 to 258 s each on 8 vCPUs (AMD EPYC).", "one phase's r²SCAN+rVV10 relaxations in our DFT code as a clamped film, with starts and steps from PET-MAD (96 atoms): 179 s on 8 vCPUs (AMD EPYC).", "one route's r²SCAN+rVV10 relaxations and elastic bands in our DFT code, with starts and steps from PET-MAD (96 atoms): 872 s on 8 vCPUs (AMD EPYC 9755).", "r²SCAN+rVV10 single points in our DFT code, with a search for lower electronic states and Bader charges (96 atoms): 1,015 s on 8 vCPUs (AMD EPYC 9755).", "the phases, bands and saddle relaxed again in r²SCAN, in our DFT code, with steps from PET-MAD (96 atoms): 452 s on 8 vCPUs (AMD EPYC 9755).", "r²SCAN single points in our DFT code, with a search for lower electronic states (96 atoms): 277 s on 8 vCPUs (AMD EPYC 9755).", "the phases, bands and saddle relaxed again in PBEsol, in our DFT code, with steps from PET-MAD (96 atoms): 426 s on 8 vCPUs (AMD EPYC 9755).", "PBEsol single points in our DFT code, with a search for lower electronic states (96 atoms): 314 s on 8 vCPUs (AMD EPYC 9755).", "the phases, bands and saddle relaxed again in LDA, in our DFT code, with steps from PET-MAD (96 atoms): 317 s on 8 vCPUs (AMD EPYC 9755).", "LDA single points in our DFT code, with a search for lower electronic states (96 atoms): 216 s on 8 vCPUs (AMD EPYC 9755).", "HSE06 single points in our DFT code, with a search for lower electronic states (96 atoms): 56 s on one H100."]}